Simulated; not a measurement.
{"formula": "KMgF3", "space_group": "Pm-3m", "property": "the electronic and static permittivities, Born charges and optical vibrations at Γ", "method": {"name": "the dielectric response, starting from the crystal as relaxed in r²SCAN", "program": "our DFT code", "run_in": "r²SCAN", "as_run": ["Our DFT code calculated the response to a field and the vibrations at Γ by perturbation theory in r²SCAN, for the relaxed crystal."], "by_quantity": ["birefringence: r²SCAN, of the electrons alone, at long wavelengths; in size", "refractive index: r²SCAN, of the electrons alone, at long wavelengths"], "in_general": "Perturbation theory gives the electronic permittivity and, except in most magnets, the Born charges. Where it can't take the ground state's functional, another stands in. Harmonic vibrations give the ions' part. Against measurements, r²SCAN's electronic permittivity was typically 5% off (HSE06's 2%), at worst 31% high or 66% low, and the top frequency 3%. Across 120 crystals, r²SCAN's static permittivity was typically 4% off below 20, and 21% above. Our DFT code gives the electrons' response and force constants. A repeat uses VASP. Our own scripts take slopes where runs give only forces or Berry phases, impose symmetry and sum rules, find the modes, and apply Gonze and Lee's formulas."}, "notes": ["Our DFT code calculated the response to a field and the vibrations at Γ by perturbation theory in r²SCAN, for the relaxed crystal."], "values": {"electronic_permittivity": 2.03, "static_permittivity": 6.2, "refractive_index": 1.423, "birefringence": 0, "lowest_optical_vibration_at_Γ_in_cm⁻¹": 159, "highest_vibration_at_Γ_without_the_longitudinal_shift_in_cm⁻¹": 475, "highest_vibration_at_Γ_with_the_longitudinal_shift_in_cm⁻¹": 567}, "structure": {"cell": {"a": 3.981}, "sites": [["K", "1a", 0, 0, 0], ["Mg", "1b", 0.5, 0.5, 0.5], ["F", "3c", 0, 0.5, 0.5]], "relaxed_in": "r²SCAN", "starting_structure": "a measured one from the Crystallography Open Database"}, "notes_on_the_results": {"notes": ["Electronic permittivity ε∞, with the ions held: 2.03. Well below the gap and above the vibrations, the mean gives a refractive index of 1.423.", "Born charges in e, as means over directions: K +1.18, Mg +2.01, F −1.06.", "Static permittivity, with the ions free and the cell held: 6.15. Of the 4.13 that the ions add to the mean, 2.29 comes from the vibration at 159 cm⁻¹ (kinetic energy 67% K and 27% F), 1.25 from that at 294 cm⁻¹ (56% F and 43% Mg) and 0.58 from that at 475 cm⁻¹ (69% F and 31% Mg). The polar vibrations' mean frequency, weighted by what each adds and taken over inverse squares, is 196 cm⁻¹.", "Optical vibrations at Γ, without the longitudinal shift, in cm⁻¹: 159* (×3), 195 (×3), 294* (×3), 475* (×3). Those marked * are infrared-active. The lowest one's kinetic energy is 67% K and 27% F, and the highest one's 69% F and 31% Mg. With the field that a long polar wave brings, the highest frequency in any direction is 567 cm⁻¹, and that vibration's kinetic energy is 52% F and 47% Mg."]}, "run_times": {"this_calculation": ["Our DFT code, r²SCAN DFPT Γ-point phonons, permittivity and Born charges with their ground state (5 atoms, 128 k-points): 18 s on 4 vCPUs (AMD EPYC)."]}}